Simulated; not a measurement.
{"formula": "Zr6IrPd", "space_group": "I4/mmm", "property": "plasma frequency and Fermi velocity", "method": {"name": "r²SCAN", "program": "The DFT code and BoltzTraP2 26.3.1", "known_error": "In our tests on 28 metals, its plasma frequencies missed the measured ones by 13% in the median and were mostly too high, most of all in the magnets Fe and FeSn, at 1.7 and 2.6 times the measured."}, "notes": ["BoltzTraP2 interpolated the bands from 117 irreducible k-points. The sums over the Fermi surface are at 300 K, without spin–orbit coupling. The plasma frequency is Drude's, unscreened. All electrons are taken to have one mean free path λ, which isn't calculated. Correlations that make electrons heavier are left out."], "structure": {"cell": {"a": 4.7, "c": 14.849}, "sites": [["Zr", "4e", 0, 0, 0.2495], ["Zr", "8g", 0, 0.5, 0.1102], ["Ir", "2a", 0, 0, 0], ["Pd", "2b", 0, 0, 0.5]], "relaxed_in": "r²SCAN", "starting_structure": "a calculated one from the Alexandria database"}, "values": {"plasma_frequency_eV": 3.43, "rms_fermi_velocity_1e5_m_per_s": 3.24, "resistivity_times_mean_free_path_1e-16_ohm_m2": 15.0, "lowest_plasma_frequency_eV": 3.24, "highest_plasma_frequency_eV": 3.52, "resistivity_times_mean_free_path_along_best_axis_1e-16_ohm_m2": 14.2, "resistivity_times_mean_free_path_along_worst_axis_1e-16_ohm_m2": 16.9}, "ground_state": {"method": "r²SCAN", "program": "dft", "energy_above_hull_meV_per_atom": 43, "magnetic_order": "none"}, "notes_on_the_results": {"notes": ["The plasma frequency is 3.52 eV in the ab plane and 3.24 along c, with a root mean square of 3.43. On their own k-mesh, these sums have 0.88 states per eV and atom at the Fermi level.", "The resistivity times λ is 14.2 × 10⁻¹⁶ Ω m² in the ab plane and 16.9 along c, with a harmonic mean of 15.0."]}, "run_times": {"this_property": ["r²SCAN single point with band energies, 2 runs (8 atoms, 288 k-points): 14 s (bands at 60 k-points) and 17 s (bands at 117 k-points) on 4 vCPUs (AMD EPYC).", "r²SCAN single point with band energies (8 atoms, 288 k-points, bands at 320 k-points): 10 s on 16 vCPUs (AMD EPYC).", "BoltzTraP2, band interpolation and Boltzmann transport, 2 runs (8 atoms, 7 bands): 4 s (60 irreducible k-points) and 4 s (117 irreducible k-points) on 4 vCPUs (AMD EPYC).", "Together these used 5.3 vCPU-minutes."]}}